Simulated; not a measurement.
{"formula": "Ba2MnIr3O12", "space_group": "R-3m", "property": "surface energy and work function", "of": {"face": "(0 0 0 1)", "termination": "half a plane of Mn, with Ba at 0.32 Å beneath it as cut"}, "method": {"name": "r²SCAN on a slab", "program": "dft", "known_error": "In our r²SCAN tests on four faces of Fe and Ni, work functions were 0.25 to 1.0 eV too low, and Fe's mean surface energy matched measurement; other magnets' are untested."}, "notes": ["The surface stress is rough: in our test on one face of a metal, it went from 0.8 to 1.9 N/m with the mesh and the thickness.", "The moments are sizes, for each element's outermost atoms, however deep those lie. Each is within a sphere whose radius is about 0.4 of its atom's shortest bond, so a change in that bond at the face changes the value by that alone.", "The cut leaves half of one plane on each side, and a face that ends in a whole plane can have very different values.", "The cut breaks 27.9 Ba–O (2.83 to 3.04 Å) and 7.0 Mn–O (1.85 Å) bonds per nm², for the two new faces together.", "The slab is bare and stoichiometric. A learned potential (PET-OMat) chose its cut and starting positions, from which r²SCAN relaxed it, with its middle held. A reconstruction may have been missed, and no other thickness was tried.", "The values leave out spin–orbit coupling.", "The remaining notes are on the crystal's structure and ground state.", "Without a U, r²SCAN can turn an insulating oxide or halide with moments into a metal.", "The magnetic orders were compared without spin–orbit coupling, which is strong on Ir, and can change which is lowest.", "r²SCAN can give a metal moments that are too large, or that the real one lacks, and can choose the wrong order."], "caution": "Some of these results are doubtful; see the notes after them.", "values": {"surface_energy_J_per_m2": null, "work_function_eV": 4.12, "tensile_surface_stress_averaged_over_directions_N_per_m": -1.2, "outer_atoms_move_out_from_slab_middle_A": {"Mn": -0.52}, "moment_within_spheres_of_topmost_atoms_μB": {"Mn": 2.27, "Ir": 0.45}, "their_moment_within_spheres_in_the_crystal_μB": {"Mn": 2.39, "Ir": 0.6}}, "structure": {"cell": {"a": 7.043, "c": 16.964}, "sites": [["Ba", "6c", 0, 0, 0.3524], ["Mn", "3a", 0, 0, 0], ["Ir", "9d", 0.5, 0, 0.5], ["O", "18h", 0.1281, 0.8719, 0.9414], ["O", "18h", 0.1334, 0.8666, 0.2014]], "relaxed_in": "r²SCAN", "starting_structure": "a calculated one from the Alexandria database", "slab": {"atoms": 72, "thickness_A": 11.3, "surface_cell": {"a": 7.04, "b": 12.2, "gamma": 90.0}}}, "ground_state": {"method": "r²SCAN", "program": "dft", "energy_above_hull_meV_per_atom": 53, "magnetic_order": "ferrimagnetic"}, "notes_on_the_results": {"notes": ["Relaxed in a learned potential, the crystal would itself distort in this face's cell. That may have lowered the surface energy by up to 0.12 J/m², so it isn't given as a value. The slab's free planes may have distorted too, so its other values are less sure.", "Relaxing moves Ba atoms by up to 1.1 Å, so the values are of a face that has rearranged, and may no longer end as it was cut.", "The slab was started in the crystal's magnetic order, and no other was tried, but the spins of some Ir atoms near a face turned over.", "Another cut of this face gives 1.04 J/m², as the mean of its two sides.", "The remaining notes are on the crystal's structure and ground state.", "The Mn ions lie on a symmetry axis and, by a rough count from the net moment, may have their d level partly filled. Uniform strains that split it led to no clearly lower state, but no run started from a Jahn–Teller distortion that alternates from ion to ion. So r²SCAN could have missed a gap that needs such a distortion, or an order of the orbitals or charges.", "Spin–orbit coupling takes the ground state's density of states at the Fermi level from 0.29 to 0.37 per eV per atom."]}, "run_times": {"this_property": ["The learned potential PET-OMat, first guess at the structure, which DFT may not use (18 atoms): 9 s on 4 vCPUs (AMD EPYC).", "The learned potential PET-OMat, screening and relaxations of candidate slabs, 4 runs (at most 96 atoms): from 2.4 min (1 face) to 15 min (12 faces) on 16 vCPUs (AMD EPYC), summing to 31 min.", "r²SCAN relaxation in a fixed cell, 5 runs (spin-polarised, cell with vacuum): from 83 s (36 atoms, 36 k-points, 8 steps) to 11 min (72 atoms, 18 k-points, 11 steps) on 16 vCPUs (AMD EPYC), summing to 26 min.", "r²SCAN single point, 10 runs (spin-polarised): from 51 s (18 atoms, 768 k-points) to 11 min (72 atoms, 40 k-points, cell with vacuum) on 16 vCPUs, summing to 36 min.", "Together these used 25 vCPU-hours.", "These runs were for 5 cuts of its faces together."]}}